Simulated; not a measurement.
{"formula": "Ti2RhPd", "space_group": "I4/mmm", "property": "orbital make-up of the electronic states", "method": {"name": "r²SCAN, with Löwdin's projections of the states", "program": "our DFT code", "known_error": "In our tests on 61 crystals, our DFT code and VASP agreed within 0.05 eV on a centre and 1 point on a share nine times in ten, but another choice of orbitals often changes a share by 10 to 60% of itself, and typically moves a centre by 0.1 eV, or by 0.3 for an early metal's d and 0.7 for a metal's p."}, "notes": ["Our DFT code projects the states on free atoms' orbitals, made orthogonal by Löwdin's method, and our own script averages over energy, so counts and shares are approximate.", "A shell's centre is the mean energy of the middle 80% of its filled states, over all its element's atoms, and its marks are the means around their 10% and 90% points. Its count includes its share of the bonds, so a formally empty shell has one too.", "Energies are from the Fermi level, and states are counted down to −12 eV, or −17 for Ti 3d. A shell may have gaps between its marks, so its centre is a mean and needn't be a level. Weight in a distant band can pull a mark far out, and the centre too.", "Densities of states are of both spins, and are converged to about 5%, except beside narrow peaks and in dips. Those at the Fermi level are averaged over about 0.1 eV, so beside a steep edge they take in its tail.", "The rest of the states lies in shells that aren't named, such as most elements' outer s, or in no orbital, as between the atoms. Most metals' empty p shells aren't projected on, so their neighbours' counts and shares take in part of that weight."], "caution": "The crystal's structure or ground state is in some doubt; see the notes after the results.", "structure": {"cell": {"a": 4.077, "c": 7.257}, "sites": [["Ti", "4d", 0, 0.5, 0.25], ["Rh", "2a", 0, 0, 0], ["Pd", "2b", 0, 0, 0.5]], "relaxed_in": "r²SCAN", "starting_structure": "a calculated one from the Alexandria database"}, "values": {"filled_shells": {"Ti 3d": {"electrons_per_atom": 2.8, "centre_eV": -2.06, "lower_mark_eV": -4.7, "upper_mark_eV": -0.2}, "Rh 4d": {"electrons_per_atom": 8.3, "centre_eV": -3.08, "lower_mark_eV": -4.8, "upper_mark_eV": -1.7}, "Pd 4d": {"electrons_per_atom": 9.2, "centre_eV": -4.05, "lower_mark_eV": -5.0, "upper_mark_eV": -2.2}}, "states_at_the_fermi_level_per_eV_per_atom": 0.87, "mean_states_per_eV_per_atom_in_ranges_from_the_fermi_level": {"−1.5 to 0 eV": 0.72, "−0.3 to 0 eV": 0.93, "0 to 0.3 eV": 0.8, "0 to 1.5 eV": 1.18}, "shares_at_the_fermi_level_percent": {"Ti 3d": 71, "Rh 4d": 8, "Pd 4d": 7, "the rest": 14}, "states_at_the_fermi_level_per_eV_per_atom_of_its_element": {"Ti 3d": 1.25, "Rh 4d": 0.29, "Pd 4d": 0.23}}, "ground_state": {"method": "r²SCAN", "program": "our DFT code", "energy_above_hull_meV_per_atom": 43, "magnetic_order": "antiferromagnetic"}, "notes_on_the_results": {"notes": ["Within 1.5 eV of the Fermi level the density of states, per eV and atom and averaged over about 0.1 eV, is highest (1.53) at +1.30 eV. Within 1.5 eV of the Fermi level it is lowest (0.50) at the lower end of that range.", "The remaining notes are on the crystal's structure and ground state.", "The crystal's relaxation moved far from the starting structure.", "Only some starts reach its moments, and DFT often gives such a metal moments that the real one lacks, so this one's may not be real.", "Against the structure on which the magnetic orders were first compared, the lowest one's relaxation strains the crystal by up to 12.1%."]}, "run_times": {"this_property": ["Our DFT code, r²SCAN single point with density of states (8 atoms, 405 k-points, 2,304-point k-mesh for the density of states, spin-polarised): 23 s on 16 vCPUs (Intel Xeon)."]}}